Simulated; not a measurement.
{"formula": "V2CrZn", "space_group": "P4/mmm", "property": "orbital make-up of the electronic states", "method": {"name": "r²SCAN, with Löwdin's projections of the states", "program": "our DFT code", "known_error": "In our tests on 61 crystals, our DFT code and VASP agreed within 0.05 eV on a centre and 1 point on a share nine times in ten, but another choice of orbitals often changes a share by 10 to 60% of itself, and typically moves a centre by 0.1 eV, or by 0.3 for an early metal's d and 0.7 for a metal's p."}, "notes": ["Our DFT code projects the states on free atoms' orbitals, made orthogonal by Löwdin's method, and our own script averages over energy, so counts and shares are approximate.", "A shell's centre is the mean energy of the middle 80% of its filled states, over all its element's atoms, and its marks are the means around their 10% and 90% points. Its count includes its share of the bonds, so a formally empty shell has one too.", "In our tests against measurement (in arXiv:1505.05245 and arXiv:2007.11150), r²SCAN put the d states of Zn and Cd 1.6 to 3.2 eV too high.", "Energies are from the Fermi level, and states are counted down to −17 eV. A shell may have gaps between its marks, so its centre is a mean and needn't be a level. Weight in a distant band can pull a mark far out, and the centre too.", "Densities of states are of both spins, and are converged to about 5%, except beside narrow peaks and in dips. Those at the Fermi level are averaged over about 0.1 eV, so beside a steep edge they take in its tail.", "The rest of the states lies in shells that aren't named, such as most elements' outer s, or in no orbital, as between the atoms. Most metals' empty p shells aren't projected on, so their neighbours' counts and shares take in part of that weight.", "The remaining notes are on the crystal's structure and ground state.", "r²SCAN puts the magnetic metals Cr, Fe and Co too low in energy beside many of their compounds, so one that has been made can seem unstable, most of all where that element is among its competing phases."], "caution": "The crystal's structure or ground state is in some doubt; see the notes after the results.", "structure": {"cell": {"a": 2.962, "c": 5.896}, "sites": [["V", "2g", 0, 0, 0.2282], ["Cr", "1c", 0.5, 0.5, 0], ["Zn", "1d", 0.5, 0.5, 0.5]], "relaxed_in": "r²SCAN", "starting_structure": "a calculated one from the Alexandria database"}, "values": {"filled_shells": {"V 3d": {"electrons_per_atom": 4.0, "centre_eV": -1.73, "lower_mark_eV": -3.7, "upper_mark_eV": -0.4}, "Cr 3d": {"electrons_per_atom": 5.3, "centre_eV": -1.85, "lower_mark_eV": -3.3, "upper_mark_eV": -0.7}, "Zn 3d": {"electrons_per_atom": 9.9, "centre_eV": -7.24, "lower_mark_eV": -7.5, "upper_mark_eV": -6.9}}, "states_at_the_fermi_level_per_eV_per_atom": 0.26, "mean_states_per_eV_per_atom_in_ranges_from_the_fermi_level": {"−1.5 to 0 eV": 1.13, "−0.3 to 0 eV": 0.62, "0 to 0.3 eV": 0.31, "0 to 1.5 eV": 0.96}, "shares_at_the_fermi_level_percent": {"V 3d": 57, "Cr 3d": 14, "Zn 3d": 1, "the rest": 28}, "states_at_the_fermi_level_per_eV_per_atom_of_its_element": {"V 3d": 0.3, "Cr 3d": 0.15, "Zn 3d": 0.007}}, "ground_state": {"method": "r²SCAN", "program": "our DFT code", "energy_above_hull_meV_per_atom": 67, "magnetic_order": "antiferromagnetic"}, "notes_on_the_results": {"notes": ["Within 1.5 eV of the Fermi level the density of states, per eV and atom and averaged over about 0.1 eV, is highest (1.78) at +1.25 eV. Within 1.5 eV of the Fermi level it is lowest (0.24) at +0.05 eV.", "The remaining notes are on the crystal's structure and ground state.", "DFT often gives a metal weak moments that the real one lacks, so this one's may not be real."]}, "run_times": {"this_property": ["Our DFT code, r²SCAN single point with density of states (4 atoms, 864 k-points, 5,324-point k-mesh for the density of states, spin-polarised): 81 s on 4 vCPUs (AMD EPYC)."]}}